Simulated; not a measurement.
{"formula": "CdIn4P4S", "space_group": "R3m", "property": "lattice thermal conductivity", "of": {"temperature_K": 600}, "method": {"name": "the phonons' Boltzmann equation with three-phonon, four-phonon and isotope scattering, and wave-like tunnelling between branches, on forces from r²SCAN+rVV10", "program": "The DFT code, phono3py 4.13 and FourPhonon 1.3, with our own scripts for the force constants", "known_error": "In our test of r²SCAN near 300 K on 44 crystals that are bonded in three dimensions, it lay typically 13% above single crystals' measured values and 50% above polycrystals', and one in ten was off by a factor of 2."}, "notes": ["The crystal is taken as perfectly ordered, and any mixing of its elements on one kind of site, as in a solid solution, would usually lower the conductivity, and greatly if their masses differ widely.", "The conductivity is a mean over directions, for the perfect lattice as it is at 0 K, whether or not that survives to this temperature.", "The force constants were fitted to the forces in 142 randomly displaced supercells, with Born charges found by perturbation theory with r²SCAN.", "The strongest bonds set the cubic forces' share, which says little of a loosely held atom.", "The carriers' medians are weighted by the heat that each mode carries, and that of the free path needn't be the product of the other two. These medians follow whichever modes still carry the heat, so more scattering can raise them.", "Branches are counted from the lowest at each wavevector.", "The phonons' mesh has 867 wavevectors, and a listed mode's share of the heat is that of all its equivalent wavevectors together. The modes nearest Γ also stand for the longer waves that the mesh misses, so their shares, and those of the lowest frequencies, depend on the mesh. The four-phonon rates are sampled at random, so the lifetime and share of a mode that is scattered mostly that way can be far off.", "Tunnelling between branches is in the conductivity, and is left out of the shares of the heat and of the medians.", "The grains' walls are taken to scatter every phonon. The values by axis within one grain have the bulk crystal's tunnelling.", "An element's sites are numbered in the order in which the structure lists them.", "Wavevectors q are in the reciprocal axes of the conventional cell."], "caution": "The crystal's structure or ground state is in some doubt; see the notes after the results.", "values": {"conductivity_W_per_m_K": 8.2, "conductivity_by_axis_W_per_m_K": {"a": 9.0, "b": 9.0, "c": 6.6}, "isotopically_pure_conductivity_W_per_m_K": 8.2, "conductivity_in_100_nm_grains_W_per_m_K": 4.4, "conductivity_by_axis_within_one_100_nm_grain_W_per_m_K": {"a": 5.2, "b": 5.2, "c": 2.8}, "frequency_below_which_heat_is_carried_in_100_nm_grains_cm-1": {"50%": 63, "90%": 118}, "percent_of_heat_by_the_lowest_three_branches_in_100_nm_grains": 30, "lattice_thermal_diffusivity_mm2_per_s": 5.1, "isochoric_heat_capacity_MJ_per_m3_K": 1.59, "heat_carriers": {"median_free_path_nm": 79, "median_speed_km_per_s": 2.2, "median_lifetime_ps": 33, "percent_of_heat_capacity_that_carries_half_the_heat": 1.4}, "frequency_below_which_heat_is_carried_cm-1": {"50%": 45, "90%": 92}, "percent_of_heat_by_frequency_cm-1": {"0 to 20": 11, "20 to 40": 30, "40 to 60": 23, "60 to 80": 19, "80 to 100": 8, "100 to 120": 4, "120 to 140": 2, "over 140": 3}, "percent_of_heat_by_branch": {"1": 15, "2": 18, "3": 11, "4": 6, "5": 12, "6": 3, "7 to 30": 35}, "modes_that_carry_the_most_heat": [{"branch": 3, "at": "q = (1/17, 0, 0)", "equivalent_wavevectors": 6, "frequency_cm-1": 27, "speed_km_per_s": 4.8, "lifetime_ps": 93, "percent_of_heat": 4.8}, {"branch": 2, "at": "q = (1/17, 0, 0)", "equivalent_wavevectors": 6, "frequency_cm-1": 14, "speed_km_per_s": 2.6, "lifetime_ps": 280, "percent_of_heat": 4.2}, {"branch": 1, "at": "q = (1/17, 0, 0)", "equivalent_wavevectors": 6, "frequency_cm-1": 12, "speed_km_per_s": 2.4, "lifetime_ps": 240, "percent_of_heat": 3.2}, {"branch": 5, "at": "q = (0, 1/17, 1)", "equivalent_wavevectors": 6, "frequency_cm-1": 40, "speed_km_per_s": 4.4, "lifetime_ps": 67, "percent_of_heat": 3.1}, {"branch": 5, "at": "q = (0, 0, 1)", "equivalent_wavevectors": 2, "frequency_cm-1": 34, "speed_km_per_s": 5.0, "lifetime_ps": 110, "percent_of_heat": 3.0}, {"branch": 5, "at": "q = (1/17, 0, 1)", "equivalent_wavevectors": 6, "frequency_cm-1": 38, "speed_km_per_s": 4.4, "lifetime_ps": 45, "percent_of_heat": 2.0}, {"branch": 2, "at": "q = (1/17, 0, 1)", "equivalent_wavevectors": 6, "frequency_cm-1": 23, "speed_km_per_s": 2.5, "lifetime_ps": 110, "percent_of_heat": 1.7}, {"branch": 1, "at": "q = (1/17, 0, 1)", "equivalent_wavevectors": 6, "frequency_cm-1": 22, "speed_km_per_s": 2.4, "lifetime_ps": 110, "percent_of_heat": 1.6}], "heat_capacity_weighted_anharmonic_linewidth_percent_of_frequency": 1.4, "cubic_forces_at_classical_thermal_displacements_percent_of_harmonic": 26, "four_phonon_percent_of_heat_carrying_phonons_scattering": 36, "tunnelling_percent_of_conductivity": 1}, "structure": {"cell": {"a": 4.156, "c": 50.997}, "sites": [["Cd", "3a", 0, 0, 0], ["In", "3a", 0, 0, 0.1988], ["In", "3a", 0, 0, 0.3988], ["In", "3a", 0, 0, 0.5985], ["In", "3a", 0, 0, 0.7988], ["P", "3a", 0, 0, 0.0491], ["P", "3a", 0, 0, 0.2492], ["P", "3a", 0, 0, 0.4491], ["P", "3a", 0, 0, 0.8491], ["S", "3a", 0, 0, 0.6475]], "relaxed_in": "r²SCAN+rVV10", "starting_structure": "a calculated one, made by putting other elements into a structure from the Materials Project or the Crystallography Open Database and relaxing it with the learned potential PET-OMat"}, "ground_state": {"method": "r²SCAN+rVV10", "program": "dft", "energy_above_hull_meV_per_atom": 8, "magnetic_order": "none"}, "notes_on_the_results": {"notes": ["The conductivity would be 72% higher without four-phonon scattering, and 1% lower in the relaxation-time approximation.", "Our own correction for the longest sound waves, which phono3py's mesh samples poorly, gives 12% of the conductivity.", "By the fitted force constants, the lowest optical mode at Γ is 35 cm⁻¹, moving the atoms mostly perpendicular to c, with 55% of its kinetic energy on In (21% on In4 and 18% on In2), 26% on Cd and 13% on P; and the lowest mode of the waves that double the cell, at q = (0, 0, 3/2), is 20 cm⁻¹, moving the atoms mostly perpendicular to c, with 79% of its kinetic energy on In (27% on In1 and 25% on In4) and 21% on P. Under 40 cm⁻¹ the fit can be off by tens of cm⁻¹, and can hide a weak instability.", "A separate calculation of its harmonic spectrum, by frozen waves, found no imaginary mode at its own wavevectors.", "The remaining notes are on the crystal's structure and ground state.", "At its size, the gap in r²SCAN+rVV10 is typically 20 to 40% too narrow, by our tests, and can be under half the real one."]}, "run_times": {"this_property": ["Drawing of randomly displaced supercells: 1 s on 4 vCPUs (AMD EPYC).", "r²SCAN+rVV10 single point, 142 runs: from 6 s (30 atoms, 8 k-points) to 33 s (50 atoms, 24 k-points) on 16 vCPUs, summing to 24 min.", "r²SCAN+rVV10 single point, 4 runs (40 atoms, 4 k-points): 13 to 16 s each on 4 vCPUs (AMD EPYC), summing to 60 s.", "r²SCAN DFPT permittivity and Born charges with their ground state (10 atoms, 121 k-points, 400-point k-mesh for the density and further k-points of its own for the field's response): 3.0 min on 16 vCPUs (AMD EPYC).", "phono3py and FourPhonon, phonon Boltzmann transport with three-phonon scattering and randomly sampled four-phonon processes, after a fit of force constants to given forces (10 atoms, 867 three-phonon q-points): 2.9 min on 16 vCPUs (AMD EPYC).", "Together these used 8.1 vCPU-hours."]}}